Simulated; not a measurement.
{"formula": "Cu3Ag4", "space_group": "I4/mmm", "property": "electric field gradients and quadrupole couplings", "method": {"name": "r²SCAN", "program": "dft", "known_error": "In our tests on 74 crystals, 83 quadrupole couplings of various elements lay typically 10% from the measured ones, and within 25% four times in five, though small ones can be far off."}, "notes": ["The gradients are for atoms at rest. Vzz is the tensor's principal value of largest size. A coupling is the size of eQVzz/h, for the isotope's tabulated quadrupole moment Q (Stone, IAEA, INDC(NDS)-0833, 2021). A site's number counts its element's sites in the structure's order."], "caution": "Some of these results are doubtful; see the notes after them.", "values": {"sites": {"Cu1": {"Vzz_1e21_V_per_m2": 0.65, "asymmetry": 0.0, "Vzz_axis": "along c", "isotope": "63Cu", "quadrupole_coupling_size_MHz": 3.48, "highest_NQR_line_MHz": 1.74}, "Cu2": {"Vzz_1e21_V_per_m2": -0.3, "asymmetry": 0.0, "Vzz_axis": "along c", "isotope": "63Cu", "quadrupole_coupling_size_MHz": 1.6, "highest_NQR_line_MHz": 0.798}, "Ag1": {"Vzz_1e21_V_per_m2": null}, "Ag2": {"Vzz_1e21_V_per_m2": -0.06, "asymmetry": 0.0}}}, "structure": {"cell": {"a": 2.868, "c": 25.171}, "sites": [["Cu", "2a", 0, 0, 0], ["Cu", "4e", 0, 0, 0.4447], ["Ag", "4e", 0, 0, 0.1256], ["Ag", "4e", 0, 0, 0.2914]], "relaxed_in": "r²SCAN", "starting_structure": "a calculated one from the Open Quantum Materials Database"}, "ground_state": {"method": "r²SCAN", "program": "dft", "energy_above_hull_meV_per_atom": 52, "magnetic_order": "none"}, "notes_on_the_results": {"notes": ["In 10²¹ V/m², Vzz comes out as −0.11 (asymmetry 0.00) at Ag1. That isn't given as a value, since it changes much with the k-points.", "At Cu1, a coarser mesh of k-points changes the gradient by 16%.", "At Cu2, a coarser mesh of k-points changes the gradient by 6%.", "By Löwdin's projections, Cu1's d orbitals hold 9.81 electrons, and dxy + dx²−y² − (dxz + dyz)/2 − dz² is −0.01, with z along the axis of Vzz; Cu2's d orbitals hold 9.82 electrons, and dxy + dx²−y² − (dxz + dyz)/2 − dz² is 0.00, with z along the axis of Vzz. These counts move charge from anions to cations, so they compare only between sites with like neighbours, and to about 0.03 electron. A positive imbalance makes Vzz more positive, but uneven p orbitals, which aren't counted, often outweigh it.", "At Ag2, a coarser mesh of k-points may change the gradient by up to a quarter, or by 0.04 × 10²¹ V/m² where it is small."]}, "run_times": {"this_property": ["r²SCAN single point with electric field gradients (7 atoms, 3,872 k-points): 23 s on 16 vCPUs (AMD EPYC).", "r²SCAN single point with electric field gradients (7 atoms, 2,048 k-points): 49 s on 4 vCPUs (AMD EPYC).", "r²SCAN single point (7 atoms, 900 k-points): 33 s on 4 vCPUs (AMD EPYC).", "Together these used 12 vCPU-minutes."]}}